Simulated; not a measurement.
{"formula": "Co2(OH)3Br", "space_group": "C2/m", "property": "dielectric response", "method": {"name": "r²SCAN+U (U = 2.3 eV on Co) finite displacements for the vibrations and the Born charges, by forces and Berry phases, and HSE06 perturbation theory for the electronic permittivity, at 0 K, in its magnetic order", "program": "dft", "known_error": "In our tests of this method on magnetic insulators in which HSE06 gave a value, most of them with a U, the electronic permittivity was typically 5% from the measured one (12 crystals, whose mean errors reached 10%), and the static one typically 7% (15, many measured at room temperature, whose mean errors reached 21%), but no tested crystal was molecular or hydrogen-bonded."}, "notes": ["Perturbation theory here doesn't take r²SCAN with spin, so the electronic permittivity is HSE06's, on the same structure.", "Harmonic stretches of bonds to H lie several per cent above the real ones.", "Any group that turns in the real crystal, and would add to the static permittivity, is held here in one orientation.", "The indices and the reflectance, at normal incidence, hold well below the gap and above the vibrations, and the polarisability is by Clausius and Mossotti's relation. A single permittivity is a mean over directions, and the single index and the reflectance follow from the mean electronic permittivity. The principal indices are listed lowest first, and the birefringence is their spread.", "Tensors have x along a and y in the plane of a and b, and a Born tensor is that of the atom at its site's listed position, with a row for each direction of the field. An element's sites are numbered in the structure's order.", "The listed frequencies are harmonic, at Γ and transverse, with each degenerate set given once. Stability away from Γ wasn't calculated.", "The remaining notes are on the crystal's structure and ground state.", "In our tests on oxides, the gap in r²SCAN with a U missed measured ones by 0.5 eV on average, and was about as often too wide as too narrow.", "r²SCAN+U can choose the wrong magnetic order, or give one to a crystal that really has none.", "With a U, an order of the d orbitals can distort a crystal far more than it really does."], "caution": "The crystal's structure or ground state is in some doubt; see the notes after the results.", "values": {"static_permittivity": 5.93, "electronic_permittivity": 3.25, "ionic_permittivity": 2.68, "refractive_index": 1.8, "principal_refractive_indices": [1.789, 1.789, 1.83], "birefringence": 0.041, "reflectance_below_the_gap": 0.082, "electronic_polarisability_Å3_per_formula_unit": 10.6, "static_permittivity_tensor": [[6.86, 0, -0.67], [0, 5.27, 0], [-0.67, 0, 5.65]], "electronic_permittivity_tensor": [[3.33, 0, -0.05], [0, 3.2, 0], [-0.05, 0, 3.22]], "born_charges_e": [{"site": "Co1", "mean": 1.97, "tensor": [[2.25, 0, -0.35], [0, 1.73, 0], [-0.29, 0, 1.92]]}, {"site": "Co2", "mean": 2.14, "tensor": [[1.96, 0, 0], [0, 1.81, 0], [-0.03, 0, 2.64]]}, {"site": "Co3", "mean": 2.14, "tensor": [[2.18, 0.34, 0.06], [0.38, 2.35, 0.21], [0.09, 0.21, 1.89]]}, {"site": "O1", "mean": -1.48, "tensor": [[-1.43, 0, 0.21], [0, -1.59, 0], [0.09, 0, -1.42]]}, {"site": "O2", "mean": -1.5, "tensor": [[-1.57, 0.07, -0.05], [-0.04, -1.41, -0.14], [-0.01, -0.19, -1.52]]}, {"site": "H1", "mean": 0.47, "tensor": [[0.33, 0, -0.26], [0, 0.26, 0], [-0.18, 0, 0.81]]}, {"site": "H2", "mean": 0.47, "tensor": [[0.63, 0.35, 0.06], [0.29, 0.51, 0.04], [0.02, 0.01, 0.26]]}, {"site": "Br", "mean": -1.11, "tensor": [[-1.32, 0, 0.13], [0, -0.98, 0], [0.14, 0, -1.04]]}], "infrared_active_frequencies_cm-1": [83, 86, 105, 129, 132, 140, 156, 157, 182, 201, 202, 297, 300, 305, 331, 358, 407, 416, 448, 453, 464, 716, 735, 737, 826, 861, 861, 3681, 3684, 3698], "permittivity_that_each_adds": [0.08, 0.07, 0.0, 0.15, 0.16, 0.33, 0.02, 0.03, 0.33, 0.0, 0.0, 0.04, 0.18, 0.17, 0.44, 0.01, 0.2, 0.21, 0.0, 0.0, 0.0, 0.07, 0.07, 0.01, 0.0, 0.04, 0.04, 0.01, 0.01, 0.01], "other_optical_frequencies_cm-1": [88, 92, 118, 220, 238, 246, 338, 339, 386, 427, 431, 460, 675, 687, 784, 813, 846, 852, 3679, 3682, 3698], "highest_polar_longitudinal_frequency_cm-1": 3718}, "structure": {"cell": {"a": 10.522, "b": 7.024, "c": 6.313, "beta": 117.56}, "sites": [["Co", "2a", 0, 0, 0], ["Co", "2c", 0, 0, 0.5], ["Co", "4e", 0.25, 0.25, 0], ["O", "4i", 0.2303, 0, 0.1526], ["O", "8j", 0.037, 0.1907, 0.7726], ["H", "4i", 0.2727, 0, 0.3249], ["H", "8j", 0.0279, 0.2978, 0.2709], ["Br", "4i", 0.2898, 0, 0.7078]], "relaxed_in": "r²SCAN+U (U = 2.3 eV on Co)", "starting_structure": "a calculated one from the Materials Cloud three-dimensional crystals database, as copied in the data set Massive Atomic Diversity"}, "ground_state": {"method": "r²SCAN+U", "program": "dft", "energy_above_hull_meV_per_atom": 0, "magnetic_order": "ferrimagnetic", "kind_of_order_is_decided_in_this_method": false}, "notes_on_the_results": {"notes": ["Of the 2.68 that the ions add to the mean permittivity, 0.44 comes from the vibration at 331 cm⁻¹ (kinetic energy 67% O and 30% Co), 0.33 from that at 182 cm⁻¹ (89% Co) and 0.33 from that at 140 cm⁻¹ (61% Br and 32% Co). The lowest vibration that adds 0.1 or more is at 129 cm⁻¹ (73% Co and 26% Br), and adds 0.15. The polar vibrations' mean frequency, weighted by what each adds and taken over inverse squares, is 197 cm⁻¹. That leaves out those under 86 cm⁻¹, which together add only 0.08.", "The lowest optical vibration's kinetic energy is 57% Co, 29% Br and 12% O, and the highest one's 94% H.", "The structure's symmetry forbids piezoelectricity.", "For comparison, the crystal was relaxed again and calculated wholly in PBEsol, with a U of 3.32 eV on Co. Its volume there is 2.8% smaller, and its space group is R-3m. Its gap on the k-mesh is then 2.21 eV. That gives a mean electronic permittivity of 3.82 and a static one of 6.53, with the lowest vibration at 89 cm⁻¹. That relaxation, and any run in PBEsol with phonons or Berry phases, count in this record's times, but not in its values.", "The remaining notes are on the crystal's structure and ground state.", "The crystal's structure is within 0.1 Å of space group R-3m.", "The crystal's relaxation began in space group R-3m with 18 atoms in the primitive cell, and didn't keep that symmetry.", "The magnetic order is undecided, since the lowest states are too close to rank with confidence.", "The gap depends on the order: in r²SCAN+U and on the same k-points, another state, with opposed spins and no net moment, has a gap that is 0.24 eV wider."]}, "run_times": {"this_property": ["r²SCAN+U finite-difference Γ-point phonons with their ground state (18 atoms, 48 k-points, spin-polarised): 6.8 min on 16 vCPUs (AMD EPYC).", "r²SCAN+U single point with Berry-phase polarisation, 9 runs (18 atoms, 4×4×4 k-mesh, spin-polarised): 27 to 44 s each on 4 vCPUs (AMD EPYC), summing to 5.6 min.", "r²SCAN+U single point with Berry-phase polarisation, 23 runs (18 atoms, 4×4×4 k-mesh, spin-polarised): 17 to 25 s each on 16 vCPUs (AMD EPYC), summing to 7.9 min.", "HSE06 single point (18 atoms, 12 k-points, spin-polarised): 26 s on 16 vCPUs (AMD EPYC).", "HSE06 DFPT permittivity and Born charges with their ground state (18 atoms, 12 k-points, further k-points of its own for the field's response, spin-polarised): 4.2 min on 16 vCPUs (AMD EPYC).", "PBEsol+U single point, 4 runs (18 atoms, spin-polarised): from 7 s (24 k-points, light settings) to 14 s (48 k-points) on 4 vCPUs (AMD EPYC), summing to 39 s.", "PBEsol+U single point (18 atoms, 189 k-points, spin-polarised): 17 s on 16 vCPUs (AMD EPYC).", "PBEsol+U search for the lowest filling of the orbitals, 2 runs (18 atoms, spin-polarised, light settings): 8 s (16 k-points) and 23 s (12 k-points) on 4 vCPUs (AMD EPYC).", "PBEsol+U relaxation (18 atoms, 48 k-points, spin-polarised, 6 steps): 14 s on 16 vCPUs (AMD EPYC).", "PBEsol+U single point with band energies, 2 runs (18 atoms, 189 k-points, spin-polarised): 15 s (bands at 21 k-points) and 17 s (bands at 98 k-points) on 16 vCPUs (AMD EPYC).", "PBEsol+U DFPT Γ-point phonons, permittivity and Born charges with their ground state (18 atoms, 80 k-points, 96-point k-mesh for the field's response in a reduced basis, spin-polarised): 12 min on 16 vCPUs (AMD EPYC).", "Together these used 9.2 vCPU-hours."]}}